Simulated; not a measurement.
{"property": "binding energies and charge levels of a defect pair", "host": "4H-SiC", "formula": "SiC", "space_group": "P6_3mc", "defect": "Si on a site of C next to an interstitial C", "symbol": "Si_C–C_i", "method": "The defects' values and the gaps are calculated by DFT, and not measured. The main ones are the hybrid HSE06's, with r²SCAN's beside them where those were obtained. The program is the DFT code, a plane-wave PAW code, at 420 eV, with one mean-value k-point in each supercell. In every functional the cell is held at r²SCAN's lattice, and the host's sites and the distances between them are r²SCAN's. At each charge r²SCAN relaxed many starts in the small cell (sites, bonds made or broken, spins and random moves), and the best of those in the main cell. HSE06 then relaxed the best few at the charges that might be stable, with further starts where a carrier might settle on one atom. In the main cell the lowest states' energies add r²SCAN's change from that k-point to a 2×2×2 mesh. Charged cells have Kumagai and Oba's correction (Phys. Rev. B 89, 195205), by our own code, with the static permittivity. Band edges are the perfect crystal's in the same functional, a hybrid's from a coarse mesh plus r²SCAN's change to a fine one, and they aren't shifted to the measured gap. As a check of the size, r²SCAN's lowest structures were relaxed again in the large cell. There is no spin–orbit coupling, dispersion term or vibrational energy. Each run's spin is collinear and fixed. Open shells with no net spin were tried only on dangling bonds in a covalent crystal, or where some moments had turned over by themselves. Holes on separate anions were mostly tried only with parallel spins, so their net spin is undecided.", "known_error": "Against 60 measured levels of pairs, most of them in Si and none a deep one in an oxide, this method's HSE06 missed by 0.09 eV on average and by at most 0.42, so close levels or spins may be in the wrong order, and 14 of the 60 came out metastable or at or beyond a band's edge. Against 18 measured binding energies HSE06 missed by 0.21 eV on average and by at most 0.74, nearly always binding too strongly. Other functionals' values weren't checked against measurements. Levels in wide-gap oxides and nitrides are probably less sure, since they move with the share of exact exchange. The large cell moved about 95% of r²SCAN's levels and bindings by 0.09 eV or less, though it tends to move a layered host's further. Searching 61 defects again, with three times the random moves, found a lower state in HSE06 for 5 of them, by 0.2 to 0.5 eV, and at 7 of 183 stable charges.", "definitions": "The two parts are nearest neighbours of their kinds of site, and an interstitial lies beside its partner or on an atom beside it. A binding energy is the separate parts' energy less the pair's, so it's positive where they attract. At a fixed charge the parts share it in the cheapest way that their counted states allow, which may leave a hole (h⁺) or an electron (e⁻) to the crystal. At a given Fermi level each has its own stable charge, and electrons come and go at that level. A neutral defect is the lowest of its neutral state and its charged ones with their carriers given to the crystal, at the band's edge or self-trapped. Each charge has the lowest sites, shape and spin that were found for it, so a level may join states on unlike sites. Levels are thermodynamic. Stable charges, structures and unlabelled values are HSE06's. A level at or just beyond an edge is of a localised state, and may lie inside the real gap, above all where HSE06's is too narrow. Another functional's values are for the same charges, from its own valence band, and may lie outside its own gap. They're left out where no such state was obtained in it, or its lowest isn't counted. A state isn't counted if a carrier has over 30% of its weight spread on the far half of the atoms, so shallow, hydrogen-like levels are missing, and such a donor or acceptor shows as charged across the gap. Nor is one in which the host breaks down at an extreme charge, by joining its anions with more holes than the parts bring or by further atoms leaving their sites, though most that have a milder charge's shape do count, as do most pairs with v_O at +2. Such states weren't searched in full. A state's energy is its cell's less the perfect cell's, with its electrons exchanged at the valence band's top and no reservoir for its atoms. Its nearest atoms are in Å from its middle. An atom's moment is the spin in its share of the cell, which can be a neighbour's dangling bond's. A small v is a vacancy.", "notes_with_values_in_HSE06_unless_they_name_another_method": ["Some of these results are doubtful; see the notes after them."], "band_gap_eV": {"HSE06": 3.14, "r2SCAN": 2.6}, "binding_energies": {"at_fixed_charge": [{"reaction": "Si_C(+1) + C_i(+2) + h⁺ → Si_C–C_i(+4)", "binding_eV": {"HSE06": 5.28}}, {"reaction": "Si_C(0) + C_i(+2) → Si_C–C_i(+2)", "binding_eV": {"HSE06": 3.24, "r2SCAN": 3.15, "r2SCAN_in_the_large_cell": 3.11}}, {"reaction": "Si_C(0) + C_i(0) → Si_C–C_i(0)", "binding_eV": {"HSE06": 1.31, "r2SCAN": 1.18, "r2SCAN_in_the_large_cell": 1.18}}], "by_fermi_level_in_HSE06": [{"fermi_level": "the valence band's top", "reaction": "Si_C(+1) + C_i(+2) → Si_C–C_i(+4) + e⁻", "binding_eV": {"HSE06": 5.28}}, {"fermi_level": "mid-gap", "reaction": "Si_C(0) + C_i(0) → Si_C–C_i(+2) + 2 e⁻", "binding_eV": {"HSE06": 2.66}}, {"fermi_level": "the conduction band's bottom", "reaction": "Si_C(0) + C_i(-2) → Si_C–C_i(0) + 2 e⁻", "binding_eV": {"HSE06": 0.35}}], "between_neutral_defects_in_HSE06": {"binding_eV": {"HSE06": 1.31}, "with_their_carriers_in_the_crystal": []}}, "stable_charges_in_HSE06": [4, 2, 0], "charge_transition_levels": [{"transition": "(+4/+2)", "above_valence_band_eV": {"HSE06": 1.17, "r2SCAN": 0.75, "r2SCAN_in_the_large_cell": 0.76}, "below_conduction_band_in_HSE06_eV": 1.97}, {"transition": "(+2/0)", "above_valence_band_eV": {"HSE06": 2.24, "r2SCAN": 1.87, "r2SCAN_in_the_large_cell": 1.83}, "below_conduction_band_in_HSE06_eV": 0.9}], "levels_of_metastable_charges_between": [{"transition": "(+4/+3)", "above_valence_band_eV": {"HSE06": 1.47, "r2SCAN": 1.0}, "below_conduction_band_in_HSE06_eV": 1.67}, {"transition": "(+3/+2)", "above_valence_band_eV": {"HSE06": 0.86, "r2SCAN": 0.51}, "below_conduction_band_in_HSE06_eV": 2.28}, {"transition": "(+2/+1)", "above_valence_band_eV": {"HSE06": 2.66, "r2SCAN": 2.24}, "below_conduction_band_in_HSE06_eV": 0.48}, {"transition": "(+1/0)", "above_valence_band_eV": {"HSE06": 1.82, "r2SCAN": 1.5}, "below_conduction_band_in_HSE06_eV": 1.32}], "levels_at_or_just_beyond_an_edge_in_HSE06": [{"transition": "(0/-2)", "above_valence_band_eV": {"HSE06": 3.2, "r2SCAN": 2.73, "r2SCAN_in_the_large_cell": 2.72}, "below_conduction_band_in_HSE06_eV": -0.06}], "parts_alone": {"Si_C": {"stable_charges_in_HSE06": [1, 0], "charge_transition_levels": [{"transition": "(+1/0)", "above_valence_band_eV": {"HSE06": 0.3, "r2SCAN": 0.05, "r2SCAN_in_the_large_cell": 0.07}, "below_conduction_band_in_HSE06_eV": 2.84}]}, "C_i": {"stable_charges_in_HSE06": [2, 1, 0, -1, -2], "charge_transition_levels": [{"transition": "(+2/+1)", "above_valence_band_eV": {"HSE06": 0.99, "r2SCAN": 0.63, "r2SCAN_in_the_large_cell": 0.63}, "below_conduction_band_in_HSE06_eV": 2.15}, {"transition": "(+1/0)", "above_valence_band_eV": {"HSE06": 1.56, "r2SCAN": 1.15, "r2SCAN_in_the_large_cell": 1.11}, "below_conduction_band_in_HSE06_eV": 1.58}, {"transition": "(0/-1)", "above_valence_band_eV": {"HSE06": 2.54, "r2SCAN": 2.18, "r2SCAN_in_the_large_cell": 2.23}, "below_conduction_band_in_HSE06_eV": 0.6}, {"transition": "(-1/-2)", "above_valence_band_eV": {"HSE06": 2.78, "r2SCAN": 2.41, "r2SCAN_in_the_large_cell": 2.27}, "below_conduction_band_in_HSE06_eV": 0.36}]}}, "states": [{"method": "HSE06, with r²SCAN's change to the finer mesh in its energy", "charge": 4, "stable_for_fermi_levels_eV": [0.0, 1.17], "net_spin_μB": 0, "structure": "One Si lies between the sites, with 4 C at 1.82 Å and 6 Si at 2.39 to 2.40 Å.", "energy_eV": {"HSE06": -633.611}, "of_which_Kumagai_Oba_correction_eV": 3.103, "nearest_atoms": ["Si 0.00 0.00 0.00", "C 0.00 -1.72 0.61", "C -1.49 0.86 0.61", "C 1.49 0.86 0.61", "C 0.00 0.00 -1.82", "Si 0.00 1.95 1.39", "Si 1.69 -0.97 1.39", "Si -1.69 -0.97 1.39", "Si 0.00 -1.94 -1.40", "Si -1.68 0.97 -1.40", "Si 1.69 0.97 -1.40"], "next_state_found": {"method": "HSE06", "higher_by_eV": {"HSE06": 1.45}, "net_spin_μB": 0, "structure": "One Si lies between the sites, with 3 C at 1.83 Å and 6 Si at 2.34 to 2.41 Å."}}, {"method": "HSE06, with r²SCAN's change to the finer mesh in its energy", "charge": 3, "stable_for_fermi_levels_eV": null, "net_spin_μB": 1, "structure": "One Si lies between the sites, with 3 C at 1.83 Å and 6 Si at 2.36 to 2.37 Å. Its largest moments, in μB, are 0.33 on Si.", "energy_eV": {"HSE06": -632.14}, "of_which_Kumagai_Oba_correction_eV": 1.835}, {"method": "HSE06, with r²SCAN's change to the finer mesh in its energy", "charge": 2, "stable_for_fermi_levels_eV": [1.17, 2.24], "net_spin_μB": 0, "structure": "One Si lies between the sites, with 3 C at 1.85 to 1.86 Å and 6 Si at 2.31 to 2.36 Å.", "energy_eV": {"HSE06": -631.278}, "of_which_Kumagai_Oba_correction_eV": 0.901, "nearest_atoms": ["Si 0.00 0.00 0.00", "C -1.52 0.88 0.59", "C 0.00 -1.76 0.60", "C 1.52 0.88 0.60", "Si 0.00 -1.79 -1.46", "Si 1.55 0.90 -1.45", "Si -1.56 0.90 -1.46", "Si 1.69 -0.97 1.33", "Si 0.00 1.95 1.33", "Si -1.69 -0.97 1.33"]}, {"method": "HSE06, with r²SCAN's change to the finer mesh in its energy", "charge": 1, "stable_for_fermi_levels_eV": null, "net_spin_μB": 1, "structure": "One Si lies on a 4-fold site of C, with 1 C at 1.90 Å and 4 Si at 2.18 to 2.33 Å. One C lies between the sites, with 1 C at 1.43 Å and 3 Si at 1.80 to 1.91 Å. Those two atoms are 1.90 Å apart. Of the host's other atoms, these have drawn apart: Si–C from 1.88 to 2.74 Å. Its largest moments, in μB, are 0.56 on C.", "energy_eV": {"HSE06": -628.614}, "of_which_Kumagai_Oba_correction_eV": 0.273}, {"method": "HSE06, with r²SCAN's change to the finer mesh in its energy", "charge": 0, "stable_for_fermi_levels_eV": [2.24, 3.14], "net_spin_μB": 0, "structure": "One Si lies on a 4-fold site of C, with 1 C at 1.85 Å and 4 Si at 2.15 to 2.32 Å. One C lies between the sites, with 1 C at 1.49 Å and 3 Si at 1.77 to 1.85 Å. Those two atoms are 1.85 Å apart. Of the host's other atoms, these have drawn apart: Si–C from 1.88 to 2.68 Å.", "energy_eV": {"HSE06": -626.795}, "of_which_Kumagai_Oba_correction_eV": 0, "nearest_atoms": ["Si 0.35 0.32 -0.80", "C -0.35 -0.32 0.80", "C -1.60 -0.82 1.41", "Si 0.67 0.47 2.03", "Si -1.62 -0.84 -0.39", "Si 0.42 2.42 -0.32", "Si 2.21 -0.66 -0.30", "Si 0.32 0.29 -3.05"], "next_state_found": {"method": "HSE06, with r²SCAN's change to the finer mesh in its energy", "higher_by_eV": {"HSE06": 0.22}, "net_spin_μB": 0, "structure": "One Si lies between the sites, with 3 C at 1.77 to 2.04 Å and 5 Si at 2.15 to 2.55 Å. One Si lies between the sites, with 3 C at 1.78 to 1.97 Å and 4 Si at 2.15 to 2.41 Å. A 4-fold site of Si is empty, 1.27 Å from the Si and 1.06 Å from the Si. Those two atoms are 2.15 Å apart."}}, {"method": "HSE06, with r²SCAN's change to the finer mesh in its energy", "charge": -1, "stable_for_fermi_levels_eV": null, "net_spin_μB": 1, "structure": "One Si lies on a 4-fold site of C, with 1 C at 1.97 Å and 4 Si at 2.15 to 2.23 Å. One C lies between the sites, with 1 C at 1.48 Å and 3 Si at 1.76 to 1.97 Å. Those two atoms are 1.97 Å apart. Of the host's other atoms, these have drawn apart: Si–C from 1.88 to 2.75 Å. Its largest moments, in μB, are 0.13 on C, 0.12 on Si and 0.11 on Si.", "energy_eV": {"HSE06": -623.442}, "of_which_Kumagai_Oba_correction_eV": 0.052}, {"method": "HSE06, with r²SCAN's change to the finer mesh in its energy", "charge": -2, "stable_for_fermi_levels_eV": null, "net_spin_μB": 0, "structure": "One Si lies between the sites, with 2 C at 1.83 to 1.90 Å and 4 Si at 2.03 to 2.57 Å. One Si lies between the sites, with 2 C at 1.83 to 1.88 Å and 4 Si at 2.03 to 2.58 Å. A 4-fold site of Si is empty, 1.07 Å from the Si and 1.05 Å from the Si. Those two atoms are 2.03 Å apart.", "energy_eV": {"HSE06": -620.404}, "of_which_Kumagai_Oba_correction_eV": 0.372}], "search": {"charges_tried": [-4, -3, -2, -1, 0, 1, 2, 3, 4, 5, 6], "r2SCAN_relaxations_in_the_small_cell": 574, "r2SCAN_relaxations_in_the_main_cell": 39, "HSE06_relaxations": 22}, "host_crystal": {"lattice": "relaxed in r²SCAN", "primitive_cell_Å": ["3.0775 0.0000 0.0000", "-1.5388 2.6652 0.0000", "0.0000 0.0000 10.0765"], "atoms_Å": ["Si 0.0000 0.0000 10.0762", "Si 0.0000 0.0000 5.0380", "Si 0.0000 1.7768 2.5194", "Si 1.5388 0.8884 7.5577", "C 0.0000 0.0000 1.8885", "C 0.0000 0.0000 6.9268", "C 0.0000 1.7768 4.4143", "C 1.5388 0.8884 9.4526"], "static_permittivity_in_r2SCAN_xx_yy_zz": [9.7, 9.7, 10.4], "supercells": {"small": {"atoms": 96, "nearest_image_Å": 10.7}, "main": {"atoms": 160, "nearest_image_Å": 12.3, "matrix": [[0, 4, 0], [2, -1, -1], [-5, -2, 0]], "k_point": [0.188, 0.145, 0.25]}, "large": {"atoms": 320, "nearest_image_Å": 15.9}}}, "notes_on_the_results": {"notes_with_values_in_HSE06_unless_they_name_another_method": ["Si_C–C_i(+4) is simply an interstitial Si, since the C has taken the site back, so its binding is the gain from that exchange.", "Si_C–C_i(+4) has a charge correction of 3.1 eV, so its energy is less sure.", "Si_C–C_i(+2) is simply an interstitial Si, since the C has taken the site back, so its binding is the gain from that exchange.", "C_i(0) has another spin within 0.1 eV, so its spin is undecided."]}, "run_times": ["search of many r²SCAN relaxations, four at a time, in the small cell, 15 runs (96 to 97 atoms): 332 to 1,683 s each on 16 vCPUs (AMD EPYC, Intel Xeon).", "r²SCAN relaxation, in the main cell, 40 runs: 28 to 96 s each on 8 vCPUs (AMD EPYC, Intel Xeon).", "HSE06 band edges, in the primitive cell (8 atoms): 8 s on 32 vCPUs (AMD EPYC).", "r²SCAN band edges, in the primitive cell, 2 runs (8 atoms): 6 to 10 s each on 32 vCPUs (AMD EPYC).", "HSE06 relaxation, in the main cell, 23 runs: 5 to 12 s each on one H100.", "r²SCAN single point, in the main cell on 2×2×2 k-points, 32 runs: 28 to 90 s each on 16 vCPUs (AMD EPYC, Intel Xeon).", "r²SCAN single point, in the main cell, 14 runs: 18 to 48 s each on 8 vCPUs (AMD EPYC, Intel Xeon).", "r²SCAN relaxation, in the large cell: 31 s on 32 vCPUs (AMD EPYC).", "r²SCAN relaxation, in the large cell, 4 runs: 4 to 5 s each on one H100."]}